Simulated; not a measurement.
{"formula": "Zn3SbI3", "space_group": "Pm", "property": "refractive index and optical absorption", "method": {"name": "r²SCAN+rVV10 by independent particles, moved to HSE06's gap, without excitons, local fields, phonons or spin–orbit coupling", "program": "dft", "known_error": "In our tests on 54 crystals with direct gaps over 1.2 eV, it missed the refractive index measured below the gap by 3% on average, while Abbe numbers were about a quarter too high, and absorption near the edge was often only half the measured."}, "notes": ["If p, d or f levels of Sb and I form a band edge, spin–orbit coupling mixes them, which can brighten a weak or forbidden transition, though not one that parity forbids, and can shrink the spread between polarisations.", "The onsets share the error of HSE06's gap. In our tests on 31 oxides and halides of Zn, Cd, Ga, In, Ge, Sn or Sb, HSE06's gap was nearly always narrower than the measured one, by 0.55 eV on average.", "The remaining notes are on the crystal's structure and ground state.", "The gap in r²SCAN+rVV10 is typically 20 to 30% too narrow, by our tests."], "caution": "Some of these results are doubtful; see the notes after them.", "structure": {"cell": {"a": 7.125, "b": 4.367, "c": 7.459, "beta": 90.01}, "sites": [["Zn", "1a", 0, 0, 0], ["Zn", "1a", 0.4964, 0, 0.2755], ["Zn", "1b", 0.0306, 0.5, 0.4493], ["Sb", "1a", 0.1409, 0, 0.3123], ["I", "1a", 0.6355, 0, 0.9498], ["I", "1b", 0.1288, 0.5, 0.8072], ["I", "1b", 0.6425, 0.5, 0.4588]], "relaxed_in": "r²SCAN+rVV10", "starting_structure": "a calculated one from the Alexandria database"}, "values": {"refractive_index_at_long_wavelengths": 2.41, "electronic_permittivity": 5.82, "refractive_index_at_589_nm": 2.63, "refractive_index_at_589_nm_by_polarisation": {"nearly perpendicular to the bc plane": 2.6, "at 3° from c": 2.63, "along b": 2.66}, "birefringence_at_long_wavelengths": 0.015, "birefringence_at_589_nm": 0.065, "abbe_number": null, "onset_of_direct_absorption_at_1_per_μm_eV": 2.53, "onset_above_band_gap_eV": 0.64, "onset_of_direct_absorption_at_10_per_μm_eV": 3.08, "direct_absorption_at_589_nm_per_μm": 0.41, "efficiency_of_an_ideal_solar_cell_0.5_μm_thick_by_direct_absorption_percent": 14.4}, "ground_state": {"method": "r²SCAN+rVV10", "program": "dft", "energy_above_hull_meV_per_atom": 13, "magnetic_order": "none"}, "notes_on_the_results": {"notes": ["Every transition is moved up by 0.43 eV, which makes the least direct gap 1.90 eV, as in HSE06. That is also its band gap.", "The transition across r²SCAN+rVV10's least direct gap, at Γ, is weak: its Kane energy 2|p|²/m is 0.99 eV, as a mean over polarisations. The first transition at that point whose mean Kane energy is 1 eV or more lies 0.64 eV higher.", "Direct absorption that is under 1 per μm, but can still matter in a thick piece, begins at the least direct gap of 1.90 eV.", "Some polarisation reaches 1 per μm at 2.00 eV, and at 2.83 eV all of them do, a spread of 0.83 eV. The first polarisation lies along b and the last along a, 90° apart. In between, the strongest absorption falls back to 2.0 per μm, at 2.55 eV.", "Up to 9 eV, the mean ε₂, smoothed by 0.1 eV, has peaks of 9.0 at 4.4 eV and 8.3 at 5.6 eV.", "Light of 589 nm lies above the direct gap, so the index there is the real part of a complex one, which we haven't tested and which can change fast with the wavelength. The mean index rises by 0.1955 from 656 to 486 nm, for an Abbe number of 8.3, which doesn't count, since the crystal absorbs at or near those wavelengths.", "Sunlight (AM1.5G) offers 17.1 mA/cm² above the band gap of 1.90 eV, of which a film 500 nm thick on a mirror, with no reflection at its front, absorbs 9.9. With only the radiative loss of a perfect absorber with that gap, a film's efficiency would be 14.4%.", "Spin–orbit coupling, which is left out, narrows the least direct gap by 0.08 eV, and may move the onsets by as much."]}, "run_times": {"this_property": ["HSE06 single point with band energies (7 atoms, 72 k-points, bands at 5 k-points): 26 s on 16 vCPUs (AMD EPYC).", "r²SCAN+rVV10 single point with independent-particle optics (7 atoms, 72 k-points, 36-point k-mesh for the optics, 92 bands, k·p interpolation between the k-points): 29 s on 4 vCPUs (AMD EPYC).", "r²SCAN+rVV10 single point with independent-particle optics (7 atoms, 72 k-points, 1 k-point for the optics, 13 empty bands): 26 s on 4 vCPUs (AMD EPYC).", "Together these used 11 vCPU-minutes."]}}